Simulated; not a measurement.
{"formula": "Nb2O5", "space_group": "C2", "property": "Seebeck coefficient against doping and temperature", "of": {"carriers": "holes"}, "method": {"name": "Boltzmann equation at a constant relaxation time, on HSE06's bands with spin–orbit coupling, as our own script fitted them to its levels and r²SCAN's", "program": "The DFT code and BoltzTraP2 26.3.1"}, "notes": ["BoltzTraP2 interpolated the bands from 471 k-points that symmetry leaves distinct, and misses further points near the edges by about 1 meV.", "Each mass is that of one parabolic band with as many holes and the same conductivity or Seebeck coefficient.", "The values without an axis are for grains of all orientations side by side. In so low a symmetry the axes are the conductivity's principal ones, which are found anew at each doping and temperature.", "While one sign of carrier conducts, the coefficient depends on how the relaxation time changes with energy, and not on its length. The second set of values has scattering in proportion to the density of states, which in doped crystals missed measurements by more, nearly always falling short, and sometimes had the wrong sign.", "Doping only moves the Fermi level in the static crystal's bands, which is crude at 10²¹ per cm³. Phonon drag and polarons are left out, and whether the crystal can be so doped or so heated isn't calculated.", "The remaining notes are on the crystal's structure and ground state.", "The gap in r²SCAN is typically 20 to 30% too narrow, by our tests."], "caution": "Some of these results are doubtful; see the notes after them.", "structure": {"cell": {"a": 6.089, "b": 5.152, "c": 5.763, "beta": 118.44}, "sites": [["Nb", "4c", 0.1908, 0, 0.7944], ["O", "2a", 0, 0.2421, 0], ["O", "4c", 0.0765, 0.6739, 0.8529], ["O", "4c", 0.1758, 0.0224, 0.4633]], "relaxed_in": "r²SCAN", "starting_structure": "a calculated one from the Materials Project"}, "values": {"net_doping_per_cm3": [1e+18, 1e+19, 1e+20, 1e+21], "seebeck_coefficient_microvolt_per_K": {"300 K": [556, 359, 174, 54], "600 K": [654, 457, 264, 114], "900 K": [724, 526, 332, 164]}, "seebeck_coefficient_with_scattering_by_density_of_states_microvolt_per_K": {"300 K": [503, 307, 130, 20], "600 K": [593, 395, 203, 42], "900 K": [646, 448, 252, 74]}, "seebeck_coefficient_by_axis_microvolt_per_K": {"best conducting": {"300 K": [557, 360, 175, 56], "600 K": [655, 458, 265, 113], "900 K": [723, 525, 330, 161]}, "second": {"300 K": [553, 356, 171, 49], "600 K": [650, 452, 260, 114], "900 K": [726, 528, 334, 173]}, "third": {"300 K": [555, 358, 172, 51], "600 K": [653, 455, 262, 118], "900 K": [729, 531, 337, 175]}}, "conductivity_over_relaxation_time_1e18_per_ohm_m_s": {"300 K": [0.026, 0.26, 2.5, 23], "600 K": [0.024, 0.24, 2.4, 21], "900 K": [0.021, 0.21, 2.1, 18]}, "conductivity_over_relaxation_time_by_axis_1e18_per_ohm_m_s": {"best conducting": {"300 K": [0.058, 0.58, 5.7, 53], "600 K": [0.055, 0.55, 5.4, 48], "900 K": [0.048, 0.48, 4.8, 42]}, "second": {"300 K": [0.012, 0.12, 1.1, 9.5], "600 K": [0.011, 0.11, 1.0, 8.9], "900 K": [0.0093, 0.093, 0.92, 8.0]}, "third": {"300 K": [0.0069, 0.069, 0.68, 5.8], "600 K": [0.0064, 0.064, 0.63, 5.5], "900 K": [0.0056, 0.056, 0.56, 4.9]}}, "fermi_level_below_the_valence_band_top_eV": {"300 K": [-0.1, -0.04, 0.03, 0.2], "600 K": [-0.26, -0.14, -0.01, 0.18], "900 K": [-0.45, -0.27, -0.09, 0.14]}, "conductivity_mass_in_electron_masses": {"300 K": [1.1, 1.1, 1.1, 1.2], "600 K": [1.2, 1.2, 1.2, 1.3], "900 K": [1.3, 1.3, 1.4, 1.5]}, "seebeck_mass_in_electron_masses": {"300 K": [1.6, 1.6, 1.6, 1.8], "600 K": [1.7, 1.7, 1.8, 2.1], "900 K": [2.0, 2.0, 2.0, 2.3]}, "highest_power_factor_over_relaxation_time_1e10_W_per_m_K2_s": {"300 K": 8.0, "600 K": 27, "900 K": 49}, "doping_at_that_power_factor_per_cm3": {"300 K": 2e+20, "600 K": 1e+21, "900 K": 1e+21}, "seebeck_coefficient_at_that_power_factor_microvolt_per_K": {"300 K": 130, "600 K": 114, "900 K": 164}, "gap_of_these_bands_eV": 3.28}, "ground_state": {"method": "r²SCAN", "program": "dft", "energy_above_hull_meV_per_atom": 354, "magnetic_order": "none"}, "notes_on_the_results": {"notes": ["The bands are r²SCAN's, corrected by a fit to HSE06's own levels at 72 k-points. Near the edges the fit misses a point that is left out of it by about 2 meV, on average.", "The bands have a gap of 3.28 eV, against a gap of 2.31 eV in r²SCAN with spin–orbit coupling.", "Within 0.3 eV of their top, the valence bands have maxima at Γ (one valley).", "The highest power factor is sought among the dopings of 10¹⁷ to 10²¹ per cm³ that give the coefficient the carriers' own sign, and leave the Fermi level within 0.5 eV of the gap. At 600 and 900 K it is still rising at one of those limits.", "The remaining notes are on the crystal's structure and ground state.", "The crystal lies 354 meV per atom above another structure of this formula, a measured one (COD 1528678) in space group C2/c."], "on_the_method": {"known_error": "In our only tests with gaps over 1 eV in r²SCAN, on three oxides and TiCoSb, whose gaps reach 2.2 eV, it fell short of all 14 measured coefficients, typically by a third."}}, "run_times": {"this_property": ["r²SCAN+SOC single point with band energies, 6 runs (7 atoms, 120 k-points): from 6 s (bands at 32 k-points) to 13 s (bands at 148 k-points) on 16 vCPUs (AMD EPYC), summing to 56 s.", "r²SCAN+SOC single point with band energies (7 atoms, 120 k-points, bands at 4 k-points): 9 s on 4 vCPUs (AMD EPYC).", "Gaussian-process model of a hybrid's correction to the bands, 3 runs: 2 s each on 4 vCPUs (AMD EPYC), summing to 6 s.", "HSE06+SOC single point with band energies, 2 runs (7 atoms, 75 k-points, light settings): 45 s (bands at 20 k-points) and 62 s (bands at 28 k-points) on 16 vCPUs (AMD EPYC).", "BoltzTraP2, band interpolation and Boltzmann transport (7 atoms, 12 bands, 471 irreducible k-points): 12 s on 4 vCPUs (AMD EPYC).", "BoltzTraP2, band interpolation and search for valleys (7 atoms, 12 bands, 471 irreducible k-points): 7 s on 4 vCPUs (AMD EPYC).", "Together these used 46 vCPU-minutes."]}}